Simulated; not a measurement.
{"formula": "CoZn3", "space_group": "I4/mmm", "property": "magnetic moments under pressure", "method": {"name": "r²SCAN, from cells of slightly less and more volume with the shape and atoms relaxed, at 0 K", "program": "dft", "known_error": "In our tests of r²SCAN on three strongly magnetic metals, the net moment's fall with pressure was within 12% of the measured one in two of them, but three times too small in YFe₂, and in 29 crystals whose d ln m/d ln V was 1 or more, another meta-GGA found no magnetic order in half, and typically differed by a factor of two in the rest."}, "notes": ["The remaining notes are on the crystal's structure and ground state.", "r²SCAN puts the magnetic metals Cr, Fe and Co too low in energy beside many of their compounds, so one that has been made can seem unstable, most of all where that element is among its competing phases.", "r²SCAN can give a metal moments that are too large, or that the real one lacks, and can choose the wrong order."], "caution": "The crystal's structure or ground state is in some doubt; see the notes after the results.", "values": {"log_moment_slope_with_log_volume": 1.52, "hydrostatic_bulk_modulus_GPa": 125}, "structure": {"cell": {"a": 3.742, "c": 14.452}, "sites": [["Co", "4e", 0, 0, 0.1188], ["Zn", "4c", 0, 0.5, 0], ["Zn", "4d", 0, 0.5, 0.25], ["Zn", "4e", 0, 0, 0.3721]], "relaxed_in": "r²SCAN", "starting_structure": "a calculated one from the Alexandria database"}, "ground_state": {"method": "r²SCAN", "program": "dft", "energy_above_hull_meV_per_atom": 39, "magnetic_order": "antiferromagnetic", "kind_of_order_is_decided_in_this_method": false}, "notes_on_the_results": {"notes": ["With 2% less and more volume (steps of 0.02 in ln V), and the shape and atoms relaxed, in the same magnetic order, the pressure changes by +2.63 and −2.38 GPa, which is a bulk modulus of 125 GPa. Each 1% of volume changes a by 0.40% and c by 0.19%.", "The integral of the spin density's size, which is 0.44 μB per atom, changes by −3.13% when squeezed and by +2.97% when stretched, so d ln m/d ln V is 1.52.", "The remaining notes are on the crystal's structure and ground state.", "Another structure of this formula, one from the Materials Project in space group I4/mmm too but with its atoms arranged differently, lies 5 meV per atom below the crystal.", "The magnetic order is undecided, since the lowest states are too close to rank with confidence."]}, "run_times": {"this_property": ["r²SCAN relaxation in a fixed cell, 8 runs (16 atoms, 480 k-points, spin-polarised): from 36 s to 1.9 min (both of those: 3 steps) on 16 vCPUs, summing to 9.3 min."]}}